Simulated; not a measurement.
{"film": "amorphous In–Ga–Zn oxide (In:Ga:Zn = 3:2:1)", "defect": "one N in place of an O", "series": "N atoms in place of O in amorphous In–Ga–Zn oxide (In:Ga:Zn = 3:2:1), from site to site", "method": "Plane-wave PAW DFT in our DFT code, at the one k-point (¼, ¼, ¼) and at the film's own fixed lattice. r²SCAN found the structures, with the middle of a smooth cutoff at 330 eV in the searches and then at 540 eV. HSE06, DD-PBE0 and HISS are single points at those structures, at 510 eV. DD-PBE0 has 1/ε∞ = 0.267 of exact exchange, by the film's calculated ε∞, and HISS is a double range-separated hybrid. An even number of electrons was relaxed without spin, and then tested for a lower magnetic state in r²SCAN, but not in the hybrids. \"HSE06, relaxed\" is no single point, but has each structure converged again in HSE06. At each charge DFT relaxed starting structures about the site. Where a first round of those gave a form of the wanted sort, with an even number of electrons, a learned potential proposed more. The lowest form of that sort was taken, which needn't be the lowest in the cell. Where hops were searched, it then settled, step by step, into any lower minimum that it reaches with its charge kept, either over less than 0.2 eV or, if that minimum is no hop away, by a way no higher than its lowest hop. The film wasn't annealed about it. At −1 it's the ion N³⁻ at the chosen O's site, or within 2.5 Å of it. At 0 that N has one hole, and at +1 it's bonded to a neighbouring O, wherever the two then lie. A lone N with two holes, or one that is bonded to several O, wasn't searched. A single hole counts as trapped if two atoms have at least 0.45 of its spin in r²SCAN, by Hirshfeld's moments. r²SCAN tends to spread a hole, and to distort the film too little about it. It may find none where a hybrid would, and the hybrids' single points may bind one too weakly. That, or a missed form, would make the correlation energy U too low. A formation energy has the Fermi level at the same method's conduction edge, counts N from ½N₂ and O from ½O₂ at rest, and has Kumagai and Oba's correction for a charge's images. A level (q/q′) is the Fermi level at which those charges' lowest forms tie. Unless they say otherwise, levels are counted from the same method's conduction edge in the perfect cell, with its atoms at rest, so a positive one is in the band. The valence edge is that cell's highest filled level, and a level under it means that the holes would rather be in the band. Two charges' forms may lie at different places, and what is calculated from both then includes the energy of that move. The edges are from a 2×2×2 mesh through Γ. Electrons that spread over more than a quarter of the atoms are the band's, and give no value. Atoms' charges and spins, lengths and harmonic wavenumbers are r²SCAN's, the last with all but the defect's own atoms held. A free energy adds the ideal gases, those atoms' modes and an O₂'s spin states, less the chosen O's three modes for each O of the film that those atoms include or replace, and no other change in the film's vibrations or edges. To see whether the glass itself had relaxed, each of r²SCAN's forms was undone and relaxed, which can miss a gain. A form one hop away wasn't, and may include one. It's the end of a hop that was recorded, and others may end lower. In, Ga and Zn count as bonded to O, F or N within 2.65, 2.35 and 2.5 Å, and to Cl within 0.35 more. Two anions are bonded within 2.1 Å, or 2.3 with Cl. A metal's count of O leaves out an added O₂. Its bond to O is broken or made if it passes that length by 0.15 Å on both sides. Coordinates are in Å from the middle of the defect's anions, or from the O that has most of a lone hole, as are a form's distances to the chosen site and to other forms. The film's change leaves out any atom that is added or taken out, with its bonds.", "film's_making": "The film is modelled by 8 cubic, periodic and stoichiometric cells of 174 atoms, with no surface and no hydrogen of their own. A learned potential cooled each from a melt, at 10 K/ps from 1,900 to 700 K, at no pressure. r²SCAN relaxed the cells to zero pressure, though a cube keeps a shear stress of about 1 GPa, and aged them: it put a vacancy (neutral, and +2) or a proton at each O, or a hydride beside each metal atom, relaxed, undid that and relaxed again, and kept any form that was over 0.04 eV lower with no O–O or metal–metal bond. A wider search can still find lower ones. A sputtered or ALD film isn't made so, and its structure may differ.", "known_errors": "At 30 sites of ten such defects in three compositions, r²SCAN's search was repeated with up to twice the starts and other random shakes. Of their 55 forms, 51 kept their energy within 0.05 eV. The other four differed by 0.3 to 0.5 eV (20 to 35% of r²SCAN's mean gap), two each way, so a search can miss a lower form. In cells four times as large, relaxed again in r²SCAN at the lower cutoff and with no new search, 55 formation energies moved by 0.13 eV, and 39 levels by 0.12 (root mean squares; both about 9% of that gap). Those of charged added O, of two holes and of two trapped electrons moved by up to 0.5. At the same structures, 16 r²SCAN levels differed in VASP by 0.04 eV, and 47 formation energies by 0.08 (root mean squares; 3 and 6% of that gap). From each method's conduction edge, 27 two-electron levels of added O, and of N, F or Cl in an O's place, lay on average 0.60 eV higher in r²SCAN than in the RPA with G₀W₀'s edge, and 0.42 higher in HSE06 (20 and 14% of G₀W₀'s gap). DD-PBE0's and HISS's differed from the RPA's by 2 and 4% of it (root mean squares).", "lab_check": "No energy or level of this defect in an amorphous film was compared with a measurement, so those and their trends with composition are unchecked. In crystals, the enthalpies of making Zn₃N₂, GaN and InN from their metals' oxides and N₂, with O₂ given off, were compared with measured ones, at 298 K and with r²SCAN's harmonic modes. HSE06's were 8% too low (0.39 eV for each N; a root mean square), which misses our bar of 0.2 eV, DD-PBE0's 8%, r²SCAN's 6% and HISS's 3%. HSE06's changes between metals were off by 22% of the measured changes, within our bar of 50%. In crystalline ZnO, the (0/−1) level's depth under the conduction edge was compared with a measured optical threshold. HSE06's was 45% too shallow (0.95 eV), which misses our bar of 0.3 eV, r²SCAN's 72%, DD-PBE0's 30% and HISS's 27%, though a threshold can overstate a level's depth. There HSE06 puts most of the neutral form's hole on N, as is observed. The level's change between oxides is unchecked. HSE06's gap of amorphous InGaZnO₄ is 21% under measured ones, and DD-PBE0's and HISS's are 8 to 9% over.", "cell": {"atoms": "In36 Ga24 Zn12 O102", "side_Å": 13.09, "film's_density_g/cm³": 6.15}, "site": "cell 6, site 150 (InGaZn), an O that was chosen at random, apart from its cell's others", "that_O_in_the_perfect_film": {"its_metals_(and_how_many_O_each_has)": "Ga at 1.82 Å (4 O), Zn at 1.88 Å (4 O), In at 2.14 Å (5 O)", "Bader_charge_e": -1.28, "electron's_potential_energy_over_the_mean_at_O_eV": 0.2, "atoms_within_3.5_Å_of_it_xyz": "O 0.00 0.00 0.00; Ga -0.76 0.91 -1.38; Zn 1.50 -1.12 -0.21; In 0.76 1.27 1.54; O 2.35 -0.16 1.48; O 0.65 2.70 0.07; O -1.81 -0.40 -2.17; O -1.78 -2.24 0.03; O 0.54 1.57 -2.51; O -2.83 0.78 0.97; O -0.69 0.59 2.98; Ga -2.89 -1.06 0.93; O -1.93 2.38 -1.28; O 1.69 -3.02 0.01"}, "cell's_gap_eV": {"r²SCAN": 1.32, "HSE06": 2.42, "DD-PBE0": 3.28, "HISS": 3.38, "HSE06, relaxed": 2.48}, "calculated_static_permittivity_in_the_correction": 14.0, "charges": [{"charge": "+1", "starting_structures": "33", "it_is": "N bonded to an O", "bonds": ["O–N at 1.508 Å"], "its_anions": [{"atom": "O", "its_metals_(and_how_many_O_each_has)": "Ga at 1.90 Å (4 O), In at 2.37 Å (6 O)", "Bader_charge_e": -0.9}, {"atom": "N", "its_metals_(and_how_many_O_each_has)": "Ga at 1.93 Å (3 O), Zn at 1.94 Å (3 O), In at 2.28 Å (4 O)", "Bader_charge_e": -0.87}], "from_the_chosen_site_Å": 1.15, "film's_change": {"furthest_move": "O by 1.03 Å", "move_over_0.5_Å": "3 O", "bonds_broken": "2 In–O and 2 Ga–O", "bonds_made": "2 In–O"}, "atoms_within_3.5_Å_xyz": "O -0.47 -0.57 0.14; N 0.47 0.57 -0.14; Zn 2.22 -0.21 -0.46; Ga -2.15 -0.01 0.83; Ga -0.11 1.74 -1.57; O -1.16 0.46 -2.50; In 1.39 1.97 1.40; In 0.37 -2.58 1.10; O -2.16 1.81 0.84; O -0.06 1.45 2.83; O 2.40 -2.10 -0.04; O 0.85 -1.46 2.74; Ga -0.96 -1.34 -2.79; O 3.06 0.70 1.25; O -2.03 -0.46 2.70; O 0.83 -1.78 -2.82", "its_own_atoms'_wavenumbers_cm⁻¹": [804, 669, 520, 471, 366, 252], "highest_filled_Kohn–Sham_level,_where_it's_over_the_valence_edge_and_lies_at_the_defect,_from_the_conduction_edge_eV": {"HSE06": -2.19, "DD-PBE0": -3.04, "HISS": -3.08, "HSE06, relaxed": -2.14}, "formation_energy_eV": {"r²SCAN": 4.3, "HSE06": 4.38, "DD-PBE0": 4.77, "HISS": 4.94, "HSE06, relaxed": 4.45}, "of_which_the_images'_correction_in_r²SCAN_eV": 0.08, "to_add_for_a_free_energy_eV": {"against": "1 bar of N₂ and 0.2 bar of O₂", "100 °C": -0.07}}, {"charge": "0", "starting_structures": "8, of which 1 shared their charge with a band, or had no bond to hold it", "its_anions": [{"atom": "N", "its_metals_(and_how_many_O_each_has)": "Ga at 1.86 Å (3 O), Zn at 1.87 Å (3 O), In at 2.16 Å (4 O)", "Bader_charge_e": -1.15, "spin": 0.73}], "atoms_with_at_least_0.1_of_the_hole's_spin": [{"atom": "N", "its_metals_(and_how_many_O_each_has)": "Ga at 1.86 Å (3 O), Zn at 1.87 Å (3 O), In at 2.16 Å (4 O)", "Bader_charge_e": -1.15, "spin": 0.73, "is_the_defect's_own_atom": true}], "from_the_chosen_site_Å": 0.1, "film's_change": {"furthest_move": "O by 0.52 Å", "move_over_0.5_Å": "1 O", "bonds_broken": "1 In–O", "bonds_made": "2 In–O"}, "atoms_within_3.5_Å_xyz": "N 0.00 0.00 0.00; Ga -0.83 0.90 -1.40; Zn 1.47 -1.14 -0.17; In 0.72 1.20 1.65; O 0.64 2.65 0.17; O -1.71 -2.17 0.18; O 2.35 -0.19 1.57; O -1.86 -0.42 -2.21; O 0.48 1.62 -2.49; O -2.88 0.79 1.05; O -0.74 0.55 3.07; Ga -2.90 -1.06 1.03; O -1.96 2.41 -1.25; O 1.63 -3.02 0.22", "formation_energy_eV": {"r²SCAN": 4.4, "HSE06": 4.48, "DD-PBE0": 4.48, "HISS": 4.51, "HSE06, relaxed": 4.48}}, {"charge": "−1", "starting_structures": "25", "it_is": "a nitride ion", "its_anions": [{"atom": "N", "its_metals_(and_how_many_O_each_has)": "Ga at 1.84 Å (3 O), Zn at 1.86 Å (3 O), In at 2.16 Å (4 O), In at 2.33 Å (5 O)", "Bader_charge_e": -1.54}], "from_the_chosen_site_Å": 1.16, "film's_change": {"furthest_move": "O by 0.83 Å", "move_over_0.5_Å": "6 O", "bonds_broken": "2 In–O, 1 Ga–O and 1 Zn–O", "bonds_made": "3 In–O"}, "atoms_within_3.5_Å_xyz": "N 0.00 0.00 0.00; Ga -1.53 0.41 -0.95; Zn 0.74 -1.68 0.33; In 0.05 0.72 2.04; In 1.13 1.90 -0.71; O -0.05 2.51 0.97; O 1.62 -0.78 2.17; O -0.77 1.42 -2.35; O -2.57 -1.00 -1.52; O 2.71 -1.69 -0.30; O -2.71 1.84 -0.58; O 2.32 0.86 -2.29; O 2.81 1.88 0.66", "its_own_atoms'_wavenumbers_cm⁻¹": [792, 567, 363], "highest_filled_Kohn–Sham_level,_where_it's_over_the_valence_edge_and_lies_at_the_defect,_from_the_conduction_edge_eV": {"r²SCAN": -0.8, "HSE06": -1.71, "DD-PBE0": -2.55, "HISS": -2.52}, "formation_energy_eV": {"r²SCAN": 4.51, "HSE06": 4.43, "DD-PBE0": 4.1, "HISS": 4.41}, "of_which_the_images'_correction_in_r²SCAN_eV": 0.12, "to_add_for_a_free_energy_eV": {"against": "1 bar of N₂ and 0.2 bar of O₂"}}], "between_the_charges'_forms_in_r²SCAN_Å": {"+1 and 0": 1.2, "+1 and −1": 2.3, "0 and −1": 1.1}, "levels_from_the_conduction_edge_eV": {"(+1/−1)": {"r²SCAN": 0.11, "HSE06": 0.03, "DD-PBE0": -0.33, "HISS": -0.26}, "(+1/0)": {"r²SCAN": 0.11, "HSE06": 0.1, "DD-PBE0": -0.29, "HISS": -0.43, "HSE06, relaxed": 0.04}, "(0/−1)": {"r²SCAN": 0.1, "HSE06": -0.05, "DD-PBE0": -0.38, "HISS": -0.1}}, "those_levels_over_the_valence_edge_eV": {"(+1/−1)": {"r²SCAN": 1.43, "HSE06": 2.44, "DD-PBE0": 2.95, "HISS": 3.12}, "(+1/0)": {"r²SCAN": 1.43, "HSE06": 2.52, "DD-PBE0": 2.99, "HISS": 2.95, "HSE06, relaxed": 2.52}, "(0/−1)": {"r²SCAN": 1.43, "HSE06": 2.37, "DD-PBE0": 2.9, "HISS": 3.28}}, "correlation_energy_U,_the_second_electron's_level_less_the_first's_eV": {"r²SCAN": -0.01, "HSE06": -0.15, "DD-PBE0": -0.09, "HISS": 0.33}, "stablest_of_these_charges_at_the_conduction_edge,_before_any_hop": {"r²SCAN": "+1", "HSE06": "+1", "DD-PBE0": "−1", "HISS": "−1"}, "those_methods_agree_on_it": false, "formation_energy_of_this_site's_bare_vacancy,_before_any_settling_elsewhere,_by_charge_eV": {"+2": {"r²SCAN": 3.33, "HSE06": 3.52, "DD-PBE0": 4.3, "HISS": 4.68, "HSE06, relaxed": 3.62}, "0": {"r²SCAN": 3.74, "HSE06": 3.56, "DD-PBE0": 3.6, "HISS": 4.04, "HSE06, relaxed": 3.57}}, "energy_of_filling_it_from_½N₂,_with_electrons_at_the_conduction_edge_eV": {"from charge 0 to −1": {"r²SCAN": 0.77, "HSE06": 0.87, "DD-PBE0": 0.5, "HISS": 0.37}, "from charge +2 to −1": {"r²SCAN": 1.18, "HSE06": 0.91, "DD-PBE0": -0.2, "HISS": -0.28}}, "notes": ["At charge −1, relaxing in HSE06 led to another structure, with a move of 0.7 Å, so that has no value."], "note_on_the_runs": "A run of rough relaxations has up to four, with the time of all and the steps of the longest.", "run_times": ["rough r²SCAN relaxations of a search, in our DFT code, 33 runs (174 atoms): 76 to 1,716 s each on 4 vCPUs (AMD EPYC, Intel Xeon).", "relaxations with a learned potential, and not DFT, 2 runs (174 atoms): 7 s each on one shared H100.", "r²SCAN relaxation and single point, in our DFT code, 6 runs (174 atoms): 216 to 716 s each on 8 vCPUs (AMD EPYC, Intel Xeon).", "single points in HSE06, DD-PBE0, HISS, with the search for lower states, in our DFT code, 3 runs (174 atoms): 41 to 95 s each on one H100.", "HSE06 relaxation and single point, in our DFT code, 3 runs (174 atoms): 25 to 54 s each on one H100.", "r²SCAN force constants by finite differences, in our DFT code, 3 runs (174 atoms): 167 to 1,186 s each on 8 vCPUs (AMD EPYC, Intel Xeon).", "the molecule N₂ in each method, with its modes, in our DFT code (2 atoms): 489 s on 8 vCPUs (Intel Xeon).", "the molecule O₂ in each method, in our DFT code (2 atoms): 291 s on 8 vCPUs (AMD EPYC).", "rough r²SCAN relaxations of a search, in our DFT code (174 atoms): 59 s on 8 vCPUs (AMD EPYC).", "single points in HSE06, DD-PBE0, HISS, with the search for lower states, in our DFT code (174 atoms): 38 s on one H200.", "HSE06 relaxation and single point, in our DFT code (174 atoms): 22 s on one H200.", "single points in r²SCAN, HSE06, DD-PBE0, HISS, with the search for lower states, in our DFT code (174 atoms): 124 s on one H200.", "single points in HSE06, with the search for lower states, in our DFT code (174 atoms): 36 s on one H200."]}